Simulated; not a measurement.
{"formula": "Ba3Zn2Bi2Sb2", "space_group": "C2/m", "property": "plasma frequency and Fermi velocity", "method": {"name": "r²SCAN+rVV10", "program": "The DFT code and BoltzTraP2 26.3.1", "known_error": "In our tests on 28 metals, its plasma frequencies missed the measured ones by 13% in the median and were mostly too high, most of all in the magnets Fe and FeSn, at 1.7 and 2.6 times the measured."}, "notes": ["BoltzTraP2 interpolated the bands from 13208 irreducible k-points. The sums over the Fermi surface are at 300 K, without spin–orbit coupling. The plasma frequency is Drude's, unscreened. All electrons are taken to have one mean free path λ, which isn't calculated. Correlations that make electrons heavier are left out."], "caution": "Some of these results are doubtful; see the notes after them.", "values": {"plasma_frequency_eV": 1.36, "rms_fermi_velocity_1e5_m_per_s": 3.78, "resistivity_times_mean_free_path_1e-16_ohm_m2": 107, "lowest_plasma_frequency_eV": 0.47, "highest_plasma_frequency_eV": 1.81, "resistivity_times_mean_free_path_along_best_axis_1e-16_ohm_m2": 64.1, "resistivity_times_mean_free_path_along_worst_axis_1e-16_ohm_m2": 655}, "structure": {"cell": {"a": 17.979, "b": 4.838, "c": 7.654, "beta": 113.34}, "sites": [["Ba", "2a", 0, 0, 0], ["Ba", "4i", 0.1411, 0, 0.6015], ["Zn", "4i", 0.3346, 0, 0.0416], ["Bi", "4i", 0.2069, 0, 0.1757], ["Sb", "4i", 0.4932, 0, 0.3096]], "relaxed_in": "r²SCAN+rVV10", "starting_structure": "a calculated one from the Open Quantum Materials Database"}, "ground_state": {"method": "r²SCAN+rVV10", "program": "dft", "energy_above_hull_meV_per_atom": 29, "magnetic_order": "none"}, "notes_on_the_results": {"notes": ["The plasma frequency is 1.81 eV at 2° from c, 1.45 along b and 0.47 at 2° from the normal to the bc plane, with a root mean square of 1.36. On their own k-mesh, these sums have 0.17 states per eV and atom at the Fermi level.", "The resistivity times λ is 64.1 × 10⁻¹⁶ Ω m² along c, 90.9 along b and 655 normal to the bc plane, with a harmonic mean of 107.", "In this method it has few carriers, whose number rests on a slight overlap of the bands, so these figures are only rough."]}, "run_times": {"this_property": ["r²SCAN+rVV10 single point with band energies, 16 runs (9 atoms, 160 k-points): from 10 s (bands at 72 k-points) to 1.8 min (bands at 2,642 k-points) on 16 vCPUs (AMD EPYC), summing to 13 min.", "BoltzTraP2, band interpolation and Boltzmann transport, 4 runs (9 atoms, 3 bands): from 2 s (72 irreducible k-points) to 9 s (1,566 irreducible k-points) on 4 vCPUs (AMD EPYC), summing to 16 s.", "BoltzTraP2, band interpolation and Boltzmann transport, 2 runs (9 atoms, 3 bands): 39 s (4,324 irreducible k-points) and 10 min (13,208 irreducible k-points) on 32 vCPUs.", "Together these used 9.4 vCPU-hours."]}}